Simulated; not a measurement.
{"formula": "LiCa2Al", "space_group": "Fm-3m", "property": "relaxed structure and formation energy", "method": {"name": "r²SCAN", "program": "dft", "known_error": "On alloys and other crystals with few anions or none in our tests, it missed measured formation enthalpies by 0.05 eV per atom and volumes by 1.5% on average. Its competing phases and elements may have used any of our builds. Put on one zero, their energies agreed within 0.13 meV per atom in nine of ten, but about one magnetic run in fifty ended in another state."}, "notes": ["A learned potential took the relaxation's first steps, and DFT finished it. No distortion of lower symmetry was looked for, except any that an order of spins or orbitals brings, so the crystal may be unstable against one.", "The hull is built from a list of measured and predicted phases of these elements, in the same method. Most of those were relaxed by a learned potential and then loosely by DFT, which in a few left the potential's cell as it was.", "The states at the Fermi level are averaged over about 0.1 eV.", "The formation energy is relative to bcc Li, fcc Ca and fcc Al.", "Our list of phases has no other structure of this formula, so none was compared.", "The relaxed crystal is itself among the listed phases, one from the Materials Project."], "structure": {"cell": {"a": 7.618}, "sites": [["Li", "4a", 0, 0, 0], ["Ca", "8c", 0.25, 0.25, 0.25], ["Al", "4b", 0.5, 0.5, 0.5]], "relaxed_in": "r²SCAN", "before_relaxation": {"source": "a calculated one from the Open Quantum Materials Database", "space_group": "Fm-3m", "cell": {"a": 7.567}, "sites": [["Li", "4a", 0, 0, 0], ["Ca", "8c", 0.25, 0.25, 0.25], ["Al", "4b", 0.5, 0.5, 0.5]]}}, "values": {"formation_energy_eV_per_atom": -0.167, "energy_above_hull_meV_per_atom": 0, "cohesive_energy_eV_per_atom": 2.5, "band_gap_eV": 0.0, "states_at_fermi_level_per_eV_per_atom": 0.63, "unenhanced_sommerfeld_coefficient_mJ_per_K2_per_mol_of_atoms": 1.48, "density_g_per_cm3": 1.71, "volume_Å3_per_atom": 27.63, "magnetic_order": "none", "dimensions_of_bonding": 3, "is_polar": false, "nearest_neighbours_Å": {"Ca–Al": 3.3, "Li–Ca": 3.3}, "neighbours": {"Li": "8 Ca at 3.30 Å [cube]", "Ca": "4 Al at 3.30 Å, 4 Li at 3.30 Å and 6 Ca at 3.81 Å", "Al": "8 Ca at 3.30 Å [cube]"}, "shortest_distances_of_other_pairs_Å": {"Li–Al": 3.81}, "lowest_mixture_of_other_formulas": [{"formula": "Li3Ca2Al", "space_group": "P6_3/mmc", "share_of_atoms": 0.5, "formation_energy_eV_per_atom": -0.117, "structure_is_by_analogy": true}, {"formula": "Ca8Al3", "space_group": "P-1", "share_of_atoms": 0.393, "formation_energy_eV_per_atom": -0.185, "structure_is_from": "the Materials Project"}, {"formula": "Ca4Al5", "space_group": "P6_3/mmc", "share_of_atoms": 0.107, "formation_energy_eV_per_atom": -0.315, "structure_is_by_analogy": true}], "energy_above_that_mixture_meV_per_atom": -2}, "notes_on_the_results": {"notes": ["Weak moments appear on a coarse mesh of k-points, but not on the finest."]}, "run_times": {"relaxation_and_ground_state": ["The learned potential PET-MAD, first guess at the structure, which DFT may not use (4 atoms): 9 s on 4 vCPUs (AMD EPYC).", "r²SCAN single point, 10 runs: from 2 s (4 atoms, 7×7×7 k-mesh, light settings) to 13 s (8 atoms, 256 k-points, spin-polarised, light settings) on 4 vCPUs, summing to 51 s.", "r²SCAN relaxation, 2 runs (4 atoms, 4 steps): 6 s (2,000 k-points) and 9 s (7×7×7 k-mesh, spin-polarised) on 4 vCPUs.", "r²SCAN relaxation, 2 runs (4 atoms, 2,000 k-points, spin-polarised, 4 steps): 5 to 16 s each on 16 vCPUs.", "r²SCAN single point with band energies (4 atoms, 432 k-points, bands at 72 k-points): 6 s on 4 vCPUs (Intel Xeon).", "Together these used 11 vCPU-minutes."]}}